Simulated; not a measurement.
{"formula": "Al2Se3", "space_group": "Cc", "property": "orbital make-up of the electronic states", "method": {"name": "r²SCAN+rVV10, with Löwdin's projections of the states", "program": "our DFT code", "known_error": "In our tests on 61 crystals, our DFT code and VASP agreed within 0.05 eV on a centre and 1 point on a share nine times in ten, but another choice of orbitals often changes a share by 10 to 60% of itself, and typically moves a centre by 0.1 eV, or by 0.3 for an early metal's d and 0.7 for a metal's p."}, "notes": ["Our DFT code projects the states on free atoms' orbitals, made orthogonal by Löwdin's method, and our own script averages over energy, so counts and shares are approximate.", "A shell's centre is the mean energy of the middle 80% of its filled states, over all its element's atoms, and its marks are the means around their 10% and 90% points. Its count includes its share of the bonds, so a formally empty shell has one too.", "Energies are from the valence-band top, and states are counted down to −17 eV. A shell may have gaps between its marks, so its centre is a mean and needn't be a level. Weight in a distant band can pull a mark far out, and the centre too.", "The shares of the highest filled and the lowest empty state are means over any states that are degenerate with them. Those within 0.3 eV can differ, since a flatter band nearby can outweigh that state.", "The rest of the states lies in shells that aren't named, such as most elements' outer s, or in no orbital, as between the atoms.", "These states are calculated without spin–orbit coupling, which would split Se 4p.", "The remaining notes are on the crystal's structure and ground state.", "A crystal with this formula and space group has been made, but this one began from another, predicted structure, and needn't have the same arrangement of atoms.", "The gap in r²SCAN+rVV10 is typically 20 to 30% too narrow, by our tests."], "caution": "The crystal's structure or ground state is in some doubt; see the notes after the results.", "values": {"filled_shells": {"Al 3p": {"electrons_per_atom": 1.6, "centre_eV": null, "lower_mark_eV": null, "upper_mark_eV": -1.7}, "Se 4p": {"electrons_per_atom": 4.6, "centre_eV": -2.55, "lower_mark_eV": -5.3, "upper_mark_eV": -0.6}}, "shares_within_0.3_eV_of_the_valence_band_top_percent": {"Se 4p": 92, "Al 3p": 4, "the rest": 4}, "shares_within_0.3_eV_of_the_conduction_band_bottom_percent": {"Al 3p": 61, "Se 4p": 11, "the rest": 28}, "shares_of_the_highest_filled_state_percent": {"Se 4p": 94, "Al 3p": 3, "the rest": 3}, "shares_of_the_lowest_empty_state_percent": {"Al 3p": 65, "Se 4p": 8, "the rest": 27}}, "structure": {"cell": {"a": 6.68, "b": 11.725, "c": 6.656, "beta": 108.64}, "sites": [["Al", "4a", 0, 0.0847, 0], ["Al", "4a", 0.0314, 0.2525, 0.5026], ["Se", "4a", 0.1352, 0.4152, 0.3644], ["Se", "4a", 0.1457, 0.2542, 0.8877], ["Se", "4a", 0.1586, 0.0792, 0.3837]], "relaxed_in": "r²SCAN+rVV10", "starting_structure": "a calculated one from the Alexandria database"}, "ground_state": {"method": "r²SCAN+rVV10", "program": "our DFT code", "energy_above_hull_meV_per_atom": 5, "magnetic_order": "none"}, "notes_on_the_results": {"notes": ["Part of Al 3p lies far down, among the s bands, which pull its lower mark down to −13.2 eV, and can pull its centre too, which comes out at −5.76 eV, so neither is given as a value.", "The remaining notes are on the crystal's structure and ground state.", "The crystal lies 5 meV per atom above another structure of this formula, one built by analogy with a form of GaCrSe₃, in space group Pnma."]}, "run_times": {"this_property": ["Our DFT code, r²SCAN+rVV10 single point with density of states (10 atoms, 100 k-points, 900-point k-mesh for the density of states): 45 s on 16 vCPUs (AMD EPYC)."]}}